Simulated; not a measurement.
{"formula": "Y4PdSi3", "space_group": "Pmm2", "property": "band gap", "method": {"name": "HSE06, without phonons or spin–orbit coupling", "program": "dft", "known_error": "In our tests HSE06 closed several narrow gaps, of up to 0.3 eV, and an optical one of 0.75 eV. A zero can also be false where the real crystal has a lower symmetry."}, "caution": "The crystal's structure or ground state is in some doubt; see the notes after the results.", "values": {"band_gap_eV": 0.0}, "structure": {"cell": {"a": 3.918, "b": 4.22, "c": 10.762}, "sites": [["Y", "1a", 0, 0, 0], ["Y", "1b", 0, 0.5, 0.4961], ["Y", "1c", 0.5, 0, 0.2799], ["Y", "1d", 0.5, 0.5, 0.7764], ["Pd", "1a", 0, 0, 0.7154], ["Si", "1b", 0, 0.5, 0.2125], ["Si", "1c", 0.5, 0, 0.5597], ["Si", "1d", 0.5, 0.5, 0.0689]], "relaxed_in": "r²SCAN", "starting_structure": "a guess, made by putting other elements into a known structure and scaling its cell"}, "ground_state": {"method": "r²SCAN", "program": "dft", "energy_above_hull_meV_per_atom": 29, "band_gap_eV": 0.0, "magnetic_order": "ferromagnetic", "kind_of_order_is_decided_in_this_method": false}, "notes_on_the_results": {"notes": ["Neither spin has a gap at the Fermi level in HSE06.", "The remaining notes are on the crystal's structure and ground state.", "DFT often gives a metal weak moments that the real one lacks, so this one's may not be real."]}, "run_times": {"this_property": ["HSE06 single point with band energies (8 atoms, 96 k-points, bands at 7 k-points, spin-polarised): 86 s on 16 vCPUs (AMD EPYC)."]}}